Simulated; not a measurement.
{"formula": "TiSe2", "space_group": "Fd-3m", "property": "band gap", "method": {"name": "HSE06, without phonons or spin–orbit coupling", "program": "dft", "known_error": "In our tests HSE06 closed several narrow gaps, of up to 0.3 eV, and an optical one of 0.75 eV. A zero can also be false where the real crystal has a lower symmetry."}, "notes": ["The calculation keeps the crystal's symmetry, so it could miss a gap that needs orbitals or charges to order, or atoms to pair."], "caution": "The crystal's structure or ground state is in some doubt; see the notes after the results.", "values": {"band_gap_eV": 0.0}, "measured": ["Measured on TiSe2 (1T, normal (undistorted) phase, P-3m1): band gap 0.08 eV (single crystal, ARPES).", "Measured on TiSe2 (1T, normal state (1x1x1), P-3m1): band gap 0.07 eV (300 K, earlier equilibrium experiments).", "Measured on TiSe2 (1T, normal state (1x1x1), P-3m1): band gap 0.08 eV (300 K, ARPES)."], "structure": {"origin_choice": 2, "cell": {"a": 10.271}, "sites": [["Ti", "16c", 0, 0, 0], ["Se", "32e", 0.2492, 0.2492, 0.2492]], "relaxed_in": "r²SCAN", "starting_structure": "a calculated one from the Alexandria database"}, "ground_state": {"method": "r²SCAN", "program": "dft", "energy_above_hull_meV_per_atom": 21, "band_gap_eV": 0.0, "magnetic_order": "none"}, "notes_on_the_results": {"notes": ["The bands touch, cross or nearly do, so any gap is under 0.05 eV.", "The band edges aren't followed once the gap has closed, so how far the bands overlap or have crossed is unknown.", "The remaining notes are on the crystal's structure and ground state.", "The crystal lies 21 meV per atom above another structure of this formula, in space group P-3m1."]}, "run_times": {"this_property": ["HSE06 single point with band energies (12 atoms, 4×4×4 k-mesh, bands at 1 k-point): 32 s on 16 vCPUs (Intel Xeon).", "HSE06 single point (12 atoms, 4×4×4 k-mesh): 21 s on 16 vCPUs (AMD EPYC).", "Together these used 14 vCPU-minutes."]}}